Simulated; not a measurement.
{"formula": "ZnFe4F12", "space_group": "C2/m", "property": "Bader charges", "method": {"name": "r²SCAN+U (U = 2.5 eV on Fe), with Bader's analysis of the density", "program": "our DFT code", "known_error": "In our tests on over 100 crystals, our DFT code's and VASP's mean charges of an element differed by 0.01 e in the median, and by about 0.3 e at most, in perchlorates, where our DFT code's match a calculation with all the electrons."}, "notes": ["Sites are numbered by element in the order of the structure's list, and are given only where an element's atoms differ by 0.05 e or more.", "A Bader charge is not an oxidation state: in a salt it's usually smaller, and in an alloy it also counts how the atoms share the space.", "Our own script averages the atoms' charges, and gives any maximum of the density on a bond between two like atoms of a non-metal or metalloid to those atoms.", "The remaining notes are on the crystal's structure and ground state.", "In our tests on five chlorides and bromides, the gap in r²SCAN with a U was up to 1.5 eV too narrow. We have tested no fluoride, whose gap may be several eV too narrow.", "r²SCAN+U can choose the wrong magnetic order, or give one to a crystal that really has none."], "structure": {"cell": {"a": 10.426, "b": 7.648, "c": 7.387, "beta": 130.47}, "sites": [["Zn", "2a", 0, 0, 0], ["Fe", "4e", 0.25, 0.25, 0], ["Fe", "4f", 0.25, 0.25, 0.5], ["F", "4i", 0.2263, 0, 0.0805], ["F", "4i", 0.2986, 0, 0.5065], ["F", "8j", 0.0215, 0.2032, 0.203], ["F", "8j", 0.1958, 0.195, 0.6956]], "relaxed_in": "r²SCAN+U (U = 2.5 eV on Fe)", "starting_structure": "a calculated one from the Alexandria database"}, "values": {"mean_charges_e": {"Zn": 1.51, "Fe": 1.89, "F": -0.76}, "charges_of_unlike_sites_e": {"Fe1": 1.63, "Fe2": 2.16}, "mean_basin_volumes_Å3": {"Zn": 8.7, "Fe": 9.0, "F": 14.2}}, "ground_state": {"method": "r²SCAN+U", "program": "our DFT code", "energy_above_hull_meV_per_atom": 56, "magnetic_order": "antiferromagnetic"}, "notes_on_the_results": {"notes": ["The basins leave out 4% of the cell, where the density is under 0.001 electrons per bohr³."]}, "run_times": {"this_property": ["Our DFT code, r²SCAN+U single point with Bader charges (34 atoms, 90 k-points, spin-polarised): 61 s on 16 vCPUs (AMD EPYC)."]}}